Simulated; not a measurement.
{"formula": "Zr3Pd2CuZn3", "space_group": "P-62m", "property": "optical response and colour of a metal", "method": {"name": "r²SCAN", "program": "dft", "known_error": "In our tests on 21 metals, its reflectance near 633 nm missed the measured one by 4 percentage points in the median, but by 19 to 28 in copper, TiN and AuAl₂, and in an earlier test by 38 in VN."}, "notes": ["The spectrum is that of independent particles, without local fields or spin–orbit coupling. The free electrons' damping isn't calculated, but taken as 0.1 eV. The transitions between bands are smeared by 0.1 eV, and their lifetimes, which would smooth peaks and dips, are left out.", "A reflectance is a flat surface's at normal incidence, and the colour is that of its mirror reflection in daylight. They and ε are means over polarisations. The film is free-standing and has that mean ε, and the sunlight is AM1.5G. The sphere is far smaller than the wavelength, and a value for a range is a mean over photon energy.", "The lowest plasmon is taken as the first energy at which ε₁ rises through zero with an ε₂ under 2, or under 5 if that zero is sharp. The strongest peak of energy loss can lie far higher. Over 8 eV ε₁ often grazes zero, so the plasmon can be many eV wide, and another zero could have counted. Its energy hasn't been tested against measurement."], "structure": {"cell": {"a": 7.114, "c": 3.464}, "sites": [["Zr", "3f", 0.402, 0, 0], ["Pd", "2d", "1/3", "2/3", 0.5], ["Cu", "1a", 0, 0, 0], ["Zn", "3g", 0.7461, 0, 0.5]], "relaxed_in": "r²SCAN", "starting_structure": "a calculated one from the Alexandria database"}, "values": {"unscreened_plasma_energy_of_free_electrons_eV": 3.29, "least_unscreened_plasma_energy_over_polarisations_eV": 2.22, "polarisation_of_plasmon_and_onset": "along c", "lowest_plasmon_eV": 13.81, "interband_onset_eV": null, "reflectance_percent": {"450 nm": 54, "550 nm": 59, "633 nm": 61, "650 nm": 61}, "permittivity_at_633_nm": {"ε1": -4.0, "ε2": 26}, "interband_ε2": {"0.5 eV": 73, "0.75 eV": 39, "1 eV": 29, "1.25 eV": 30, "1.5 eV": 34, "2 eV": 25, "3 eV": 11, "5 eV": 9.4}, "plasmonic_quality_−ε1/ε2_at_633_nm": 0.16, "colour_CIELAB": {"L*": 81, "a*": -1, "b*": 5, "C*": 5}, "sunlight_absorbed_by_an_opaque_piece_percent": 40, "daylight_through_a_10_nm_film_percent": 21, "width_of_hyperbolic_range_eV": 0.0, "absorption_of_a_small_sphere_in_water_um2_per_um3": {"400 to 700 nm": 16, "700 to 1350 nm": 4.4}, "mean_interband_ε2_from_800_to_2500_nm": 37}, "ground_state": {"method": "r²SCAN", "program": "dft", "energy_above_hull_meV_per_atom": 1, "magnetic_order": "none"}, "notes_on_the_results": {"notes": ["The free electrons' plasma energy is 3.29 eV (2.2 across c and 4.8 along c). The plasmon is given for light polarised along c, where the crystal conducts best. That polarisation's ε₁ first rises through zero at 1.13 eV, but with an ε₂ of 23 that is too damped to count as a plasmon. The lowest zero that is sharp, or has little loss, is the plasmon at 13.81 eV.", "For light polarised along c, the ε₂ of the transitions between bands is already over 1 at 0.3 eV, the lowest energy that is looked at, so no onset is given. A clear window, in which it stays under 1 just above the plasmon, is looked for only where the plasmon lies under 5 eV.", "At 633 nm, depending on the polarisation, it reflects 60% across c and 62% along c, a contrast of 3 points by the unrounded values.", "The absorption of a small sphere of it in water has no strong, clear peak between 0.5 and 5 eV, but rises to 53 μm² per μm³ by 5 eV. The sphere's plasmon needs ε₁ near −3.5 and a small ε₂.", "From 4.32 eV to 4.85 eV, ε₁ is negative for one polarisation and positive for another, and that is the widest of several such stretches. But to count as hyperbolic it has to be larger in size than ε₂ in both, and no such range is 0.05 eV wide. Within that stretch it comes nearest at 4.60 eV, where ε is 1.6 + 8.8i across c and −2.4 + 8.8i along c."]}, "run_times": {"this_property": ["r²SCAN single point with independent-particle optics (9 atoms, 468 k-points, 137 bands, k·p interpolation between the k-points): 82 s on 4 vCPUs (AMD EPYC)."]}}